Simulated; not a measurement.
{"formula": "Rb2Mg2BiAs", "space_group": "P4mm", "property": "refractive index and optical absorption", "method": {"name": "r²SCAN+rVV10 by independent particles, moved to HSE06's gap, without excitons, local fields, phonons or spin–orbit coupling", "program": "dft", "known_error": "In our tests on 54 crystals with direct gaps over 1.2 eV, it missed the refractive index measured below the gap by 3% on average, while Abbe numbers were about a quarter too high, and absorption near the edge was often only half the measured."}, "notes": ["If p, d or f levels of Bi form a band edge, spin–orbit coupling mixes them, which can shrink the spread between polarisations.", "The onsets share the error of HSE06's gap. In our tests on 56 compounds of Tl, Pb or Bi, HSE06 without spin–orbit coupling missed the measured gap by 0.5 eV on average, and was usually too wide.", "The remaining notes are on the crystal's structure and ground state.", "The ground state's two gaps alone don't show whether spin–orbit coupling has inverted the bands.", "Without spin–orbit coupling, the gap in r²SCAN+rVV10 of a compound of Pb, Bi or Po can be far wider than the real one, as it is in PbTe and Bi₂Te₃.", "With spin–orbit coupling a gap in r²SCAN+rVV10 is usually too narrow, unless the bands are inverted, so it needn't be nearer the real one than the gap without."], "caution": "Some of these results are doubtful; see the notes after them.", "values": {"refractive_index_at_long_wavelengths": 2.75, "electronic_permittivity": 7.54, "refractive_index_at_589_nm": 3.19, "refractive_index_at_589_nm_by_polarisation": {"across c": 3.16, "along c": 3.24}, "birefringence_at_long_wavelengths": 0.085, "birefringence_at_589_nm": 0.078, "abbe_number": null, "onset_of_direct_absorption_at_1_per_μm_eV": 1.3, "onset_above_band_gap_eV": 0.14, "onset_of_direct_absorption_at_10_per_μm_eV": 2.52, "direct_absorption_at_589_nm_per_μm": 5.2, "efficiency_of_an_ideal_solar_cell_0.5_μm_thick_by_direct_absorption_percent": 27.4}, "structure": {"cell": {"a": 4.758, "c": 8.366}, "sites": [["Rb", "1a", 0, 0, 0], ["Rb", "1b", 0.5, 0.5, 0.2849], ["Mg", "2c", 0.5, 0, 0.6624], ["Bi", "1a", 0, 0, 0.4561], ["As", "1b", 0.5, 0.5, 0.8328]], "relaxed_in": "r²SCAN+rVV10", "starting_structure": "a calculated one from the Open Quantum Materials Database"}, "ground_state": {"method": "r²SCAN+rVV10", "program": "dft", "energy_above_hull_meV_per_atom": 25, "magnetic_order": "none"}, "notes_on_the_results": {"notes": ["Every transition is moved up by 0.14 eV, which makes the least direct gap 1.23 eV, as in HSE06. The band gap in HSE06 is 1.16 eV, and without phonons nothing is absorbed between the two.", "The transition across r²SCAN+rVV10's least direct gap, at Γ, is allowed: its Kane energy 2|p|²/m is 4.89 eV, as a mean over polarisations (7.3 across c and 0.00 along c). That is summed over the 2 transitions within about 0.03 eV of the lowest.", "Some polarisation reaches 1 per μm at 1.26 eV, and at 1.87 eV all of them do, a spread of 0.61 eV. By axis, it is first reached at 1.26 eV across c and 1.87 eV along c.", "Up to 8 eV, the mean ε₂, smoothed by 0.1 eV, has a peak of 16 at 3.7 eV.", "Light of 589 nm lies above the direct gap, so the index there is the real part of a complex one, which we haven't tested and which can change fast with the wavelength. The mean index rises by 0.3761 from 656 to 486 nm, for an Abbe number of 5.8, which doesn't count, since the crystal absorbs at or near those wavelengths.", "Sunlight (AM1.5G) offers 41.8 mA/cm² above the band gap of 1.16 eV, of which a film 500 nm thick on a mirror, with no reflection at its front, absorbs 34.4 by direct transitions. With only the radiative loss of a perfect absorber with that gap, a film's efficiency would be 27.4%.", "Spin–orbit coupling, which is left out, narrows the least direct gap by 0.47 eV, and may move the onsets by as much. The absorption at 589 nm could then be much stronger. A solar cell's efficiency could be far from this one."]}, "run_times": {"this_property": ["HSE06 single point with band energies (6 atoms, 72 k-points, bands at 3 k-points): 21 s on 16 vCPUs (Intel Xeon).", "r²SCAN+rVV10 single point with independent-particle optics (6 atoms, 100 k-points, 50-point k-mesh for the optics, 68 bands, k·p interpolation between the k-points): 54 s on 4 vCPUs (Intel Xeon).", "r²SCAN+rVV10 single point with independent-particle optics (6 atoms, 100 k-points, 1 k-point for the optics, 11 empty bands): 30 s on 4 vCPUs (Intel Xeon).", "Together these used 11 vCPU-minutes."]}}